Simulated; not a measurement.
{"material": "amorphous SiO₂/largely crystalline HfO₂ with an oxide layer of 75% Al and 25% Ba", "family": "dipole layers between amorphous silica and largely crystalline hafnia", "design": {"dopant": "Ba", "codopant": "Al", "share": 75}, "added_cations_1e14_per_cm2": {"Al": 5.44, "Ba": 1.81}, "method": "Learned potentials made this structure. NEP89 quenched the two films, and PET-MAD relaxed them, and then, with every mass set to 25 u, melted the middle of the stack at 5000 K, held it at 3200 K for 4.5 ps, cooled it to 1400 K in 9 ps and then to 100 K, and relaxed it. r²SCAN at 500 eV (PAW, Γ point, dipole correction) then relaxed it for up to 12 steps, towards 0.12 eV/Å. Atoms tagged 0 stayed where the potentials put them, and those tagged 2 moved as one body. The undoped stacks' and crystalline oxides' values were calculated beforehand in the DFT code, with the same PAW files. A threshold shift is the vacuum step of a blank, which is the same stack with a layer of HfO₂, less this stack's.", "check_against_measurements": "This method missed its check: for six elements, differences between mean shifts were 0.32 V off, where 0.25 was allowed and predicting no change gives 0.44. That supports a large change's direction, and not its size. The other quantities are unchecked. Measured with Al alone, in other stacks: +40 mV for each 10¹⁴/cm² (Suarez-Segovia et al., IEEE Electron Device Letters), and +0.12 V for 0.56 nm of its oxide (Zheng et al., IEEE Transactions on Electron Devices, 2022). No measured shift was compared for Ba.", "limits": "There is no silicon channel, gate metal or fixed charge, and the layer was put at the interface by hand. The potentials have no explicit long-range electrostatics. PET-MAD's energies favour large dipoles more than r²SCAN's do, so it probably exaggerates differences between layers. The slab's free faces can set its gap. The melt's height is fixed by an assumed volume for each oxide, which the added thickness mostly repeats.", "note": "This is one small glass. Its step scatters from glass to glass by 0.6 to 1.2 V, depending on the layer, so only the mean of many is a prediction. A state's shares are as the DFT code divides it among the atoms, and another division would give other shares.", "zero_of_the_shifts": "The blank only adds HfO₂ to HfO₂, which should shift nothing, yet its vacuum step lies 0.26 ± 0.05 V from that of the stack with no layer, for an unknown cause. So the zero of these shifts is unsure by about that much, and those from the blank were mostly more negative than the measured ones.", "threshold_shift_of_all_cells_V": {"mean": -0.43, "standard_error": 0.08, "cells": 127, "mean_from_the_stack_with_no_layer": -0.165}, "r2SCAN": {"vacuum_step_hafnia_less_silica_eV": -1.031, "slab_gap_eV": 4.476, "highest_filled_state_shares": {"O": 0.94, "Si": 0.0, "Hf": 0.04, "Ba": 0.0, "Al": 0.01}, "lowest_empty_state_shares": {"O": 0.4, "Si": 0.0, "Hf": 0.59, "Ba": 0.0, "Al": 0.0}, "threshold_shift_V": -0.913, "largest_force_left_eV_per_angstrom": 0.152, "dopants": {"Al": {"effective_coordination_number": 4.18, "oxygen_bond_angstrom": 1.792, "share_of_its_oxygens_on_Si": 0.3, "share_of_its_oxygens_on_Hf": 0.65}, "Ba": {"effective_coordination_number": 5.83, "oxygen_bond_angstrom": 2.751, "share_of_its_oxygens_on_Si": 0.5, "share_of_its_oxygens_on_Hf": 0.57}}, "Si_O_Si_bridges": 42, "oxygens_on_one_Si": 12, "O_O_bonds": 0}, "structure_from_the_learned_potentials": {"cell_angstrom": [10.5, 10.5, 29.0], "elements": "O O O O O Si Si O Si Si Si Si O O O O O O Si O O O Si O Si Si O Si Si O O O O O O Si O O O O Si O O O O Si Si Si O O O Si Si Si O O O O O O O Si O O O Si O O Si Si O O Hf Hf O Hf Hf O Hf O O O O O Hf O O O O Hf O O Hf Hf Hf Hf Hf O Hf O O Hf Hf O O O O O O O O Hf O O Hf O Hf O O O O O Hf O O Hf O O O O O Hf O O O O Hf O Hf O O O Hf O Ba O O O O Al Ba O O O O O Al O Al Al O Al Al", "tags": "1110001010101101001111000100110001011100111010110101001111011100011100002121211222111211111221211111222121112222222222212111111221222111211212221111111111111111111", "positions_angstrom": [[7.581, 0.039, 10.712], [1.35, 7.796, 9.976], [3.386, 3.382, 17.935], [3.056, 2.138, 5.468], [9.836, 2.84, 7.761], [6.588, 8.017, 8.718], [8.811, 7.253, 11.956], [6.633, 6.939, 7.513], [2.824, 8.273, 9.543], [5.746, 5.693, 7.025], [5.702, 3.495, 11.429], [9.728, 3.36, 6.206], [9.92, 9.836, 10.457], [8.318, 3.475, 17.698], [7.892, 8.933, 8.563], [1.436, 10.171, 11.9], [4.562, 0.267, 6.635], [6.863, 2.815, 7.701], [6.072, 6.428, 11.429], [10.152, 1.441, 12.288], [7.057, 3.284, 12.252], [6.326, 7.428, 10.184], [1.737, 2.535, 6.302], [1.404, 1.349, 7.378], [3.181, 6.99, 6.881], [0.448, 6.47, 10.07], [0.522, 5.616, 8.71], [4.098, 9.515, 7.502], [8.817, 9.983, 18.421], [3.645, 0.822, 12.313], [2.936, 9.624, 8.654], [5.341, 8.984, 8.391], [10.031, 4.957, 6.332], [8.458, 8.74, 12.426], [1.696, 6.51, 6.48], [0.312, 0.515, 11.1], [3.509, 8.814, 10.934], [3.273, 8.999, 13.481], [3.284, 7.019, 8.516], [5.412, 4.876, 8.387], [3.337, 2.24, 13.05], [0.644, 1.542, 9.88], [5.548, 5.016, 10.942], [1.871, 3.975, 7.07], [1.852, 2.801, 12.578], [6.883, 3.196, 6.106], [0.363, 5.464, 12.838], [0.346, 2.63, 13.154], [3.531, 8.483, 6.379], [9.885, 4.045, 12.948], [0.426, 2.668, 5.346], [3.008, 9.831, 12.127], [5.512, 3.273, 8.501], [0.095, 1.511, 8.333], [9.466, 7.015, 10.479], [7.578, 6.221, 12.031], [0.932, 5.526, 11.324], [9.873, 6.725, 13.073], [6.562, 4.777, 5.976], [4.437, 3.265, 12.437], [7.846, 0.49, 13.576], [8.631, 10.078, 9.471], [9.449, 0.382, 8.236], [4.343, 6.039, 6.301], [8.344, 2.953, 5.498], [7.416, 10.041, 12.33], [5.566, 2.699, 10.018], [5.05, 6.874, 12.559], [0.892, 5.282, 7.172], [4.426, 1.811, 6.259], [4.299, 2.592, 7.682], [5.72, 2.302, 5.411], [7.449, 1.668, 23.224], [0.829, 2.444, 19.622], [2.196, 0.524, 23.643], [0.384, 8.17, 19.448], [3.948, 1.674, 23.224], [2.519, 10.432, 15.747], [9.99, 2.751, 16.503], [2.193, 5.778, 23.651], [0.446, 2.928, 21.645], [9.196, 8.217, 23.593], [7.577, 8.962, 17.931], [9.093, 0.963, 16.161], [2.858, 1.766, 16.553], [5.701, 0.524, 23.647], [9.866, 5.119, 16.188], [5.688, 4.896, 17.04], [4.074, 0.971, 17.878], [5.868, 0.019, 18.0], [7.939, 6.26, 17.819], [0.443, 5.453, 21.837], [3.944, 6.928, 23.221], [7.522, 4.907, 16.37], [9.196, 9.585, 22.115], [4.049, 2.389, 19.563], [7.449, 7.706, 19.522], [5.716, 9.233, 19.9], [7.782, 2.508, 19.542], [2.373, 1.342, 19.949], [9.194, 5.776, 23.654], [0.445, 1.67, 23.224], [5.697, 9.589, 22.118], [6.262, 0.64, 16.147], [5.696, 5.78, 23.651], [3.546, 6.092, 18.735], [9.064, 9.413, 19.975], [1.024, 1.689, 17.324], [7.448, 0.202, 21.826], [5.695, 2.966, 23.598], [9.197, 2.962, 23.607], [2.195, 9.591, 22.115], [2.193, 8.219, 23.587], [0.445, 8.179, 21.634], [7.446, 6.925, 23.223], [0.445, 0.206, 21.829], [9.196, 4.335, 22.132], [7.455, 2.925, 21.645], [5.692, 8.22, 23.593], [0.87, 6.443, 18.527], [3.947, 8.18, 21.635], [7.836, 0.765, 18.374], [9.602, 5.354, 18.563], [2.153, 4.106, 20.03], [5.544, 4.024, 19.881], [3.223, 8.631, 15.955], [5.783, 6.679, 19.508], [7.451, 8.174, 21.637], [3.945, 5.452, 21.838], [1.496, 7.643, 15.792], [3.949, 0.206, 21.831], [5.696, 4.34, 22.129], [2.198, 2.965, 23.599], [9.274, 6.899, 19.887], [9.015, 4.188, 20.067], [9.542, 1.623, 19.755], [0.444, 6.927, 23.221], [7.167, 5.314, 14.473], [4.062, 7.959, 19.485], [9.195, 0.519, 23.645], [2.229, 8.823, 19.873], [7.448, 5.452, 21.837], [2.193, 4.338, 22.128], [3.948, 2.928, 21.642], [0.02, 9.786, 15.012], [0.422, 2.384, 14.721], [5.948, 9.485, 12.638], [3.455, 2.383, 14.658], [2.267, 5.085, 16.505], [0.984, 5.912, 15.737], [4.24, 5.14, 14.751], [8.04, 3.001, 15.019], [5.892, 1.517, 19.494], [4.795, 7.791, 15.107], [1.392, 5.442, 14.031], [0.48, 3.87, 18.15], [4.948, 8.344, 13.464], [4.279, 8.825, 17.678], [2.216, 4.897, 18.29], [5.125, 5.24, 18.678], [10.24, 9.406, 17.86], [7.922, 4.028, 13.549], [7.613, 1.21, 15.197]]}, "structure_after_r2SCAN": {"cell_angstrom": [10.5, 10.5, 29.0], "elements": "O O O O O Si Si O Si Si Si Si O O O O O O Si O O O Si O Si Si O Si Si O O O O O O Si O O O O Si O O O O Si Si Si O O O Si Si Si O O O O O O O Si O O O Si O O Si Si O O Hf Hf O Hf Hf O Hf O O O O O Hf O O O O Hf O O Hf Hf Hf Hf Hf O Hf O O Hf Hf O O O O O O O O Hf O O Hf O Hf O O O O O Hf O O Hf O O O O O Hf O O O O Hf O Hf O O O Hf O Ba O O O O Al Ba O O O O O Al O Al Al O Al Al", "tags": "1110001010101101001111000100110001011100111010110101001111011100011100002121211222111211111221211111222121112222222222212111111221222111211212221111111111111111111", "positions_angstrom": [[7.718, -0.136, 10.736], [1.455, 7.738, 10.072], [3.993, 2.81, 17.775], [3.056, 2.138, 5.468], [9.836, 2.84, 7.761], [6.588, 8.017, 8.718], [9.014, 7.16, 12.077], [6.633, 6.939, 7.513], [2.882, 8.246, 9.527], [5.746, 5.693, 7.025], [6.089, 3.318, 11.364], [9.728, 3.36, 6.206], [10.081, 9.758, 10.361], [8.906, 2.894, 17.592], [7.892, 8.933, 8.563], [1.789, 10.133, 11.558], [4.562, 0.267, 6.635], [6.863, 2.815, 7.701], [6.243, 6.339, 11.399], [10.489, 1.212, 12.34], [7.468, 2.947, 12.088], [6.406, 7.335, 10.141], [1.737, 2.535, 6.302], [1.404, 1.349, 7.378], [3.181, 6.99, 6.881], [0.56, 6.398, 10.11], [0.522, 5.616, 8.71], [4.098, 9.515, 7.502], [9.456, 9.374, 18.316], [4.084, 0.655, 12.094], [2.936, 9.624, 8.654], [5.341, 8.984, 8.391], [10.031, 4.957, 6.332], [8.863, 8.699, 12.503], [1.696, 6.51, 6.48], [0.506, 0.414, 11.002], [3.819, 8.685, 10.768], [3.41, 8.868, 13.248], [3.284, 7.019, 8.516], [5.412, 4.876, 8.387], [3.772, 2.011, 12.928], [0.649, 1.568, 9.863], [6.152, 4.841, 10.891], [1.871, 3.975, 7.07], [2.276, 2.562, 12.469], [6.883, 3.196, 6.106], [0.615, 5.255, 12.815], [0.795, 2.399, 13.106], [3.531, 8.483, 6.379], [10.256, 3.761, 12.906], [0.426, 2.668, 5.346], [3.316, 9.734, 11.913], [5.512, 3.273, 8.501], [0.095, 1.511, 8.333], [9.58, 6.884, 10.573], [7.628, 6.418, 12.227], [1.107, 5.394, 11.282], [10.088, 6.487, 13.119], [6.562, 4.777, 5.976], [4.857, 3.124, 12.432], [7.96, 0.396, 13.444], [8.725, 10.004, 9.462], [9.449, 0.382, 8.236], [4.343, 6.039, 6.301], [8.344, 2.953, 5.498], [7.618, 9.818, 12.325], [5.641, 2.61, 9.973], [5.021, 6.588, 12.386], [0.892, 5.282, 7.172], [4.426, 1.811, 6.259], [4.299, 2.592, 7.682], [5.72, 2.302, 5.411], [8.12, 1.002, 23.099], [1.467, 1.838, 19.486], [2.867, -0.142, 23.518], [1.027, 7.553, 19.328], [4.619, 1.009, 23.099], [3.099, 9.857, 15.736], [10.572, 2.168, 16.429], [2.864, 5.112, 23.526], [1.116, 2.262, 21.52], [9.867, 7.552, 23.468], [8.213, 8.359, 17.813], [9.693, 0.425, 15.879], [3.474, 1.228, 16.443], [6.372, -0.142, 23.522], [10.398, 4.612, 16.163], [6.285, 4.342, 16.914], [4.692, 0.397, 17.761], [6.495, -0.578, 17.911], [8.514, 5.666, 17.78], [1.114, 4.787, 21.712], [4.614, 6.262, 23.096], [8.121, 4.364, 16.256], [9.867, 8.92, 21.99], [4.678, 1.791, 19.418], [8.086, 7.082, 19.402], [6.407, 8.584, 19.822], [8.426, 1.874, 19.415], [3.01, 0.74, 19.816], [9.864, 5.11, 23.529], [1.116, 1.005, 23.099], [6.368, 8.923, 21.994], [6.831, 0.127, 16.1], [6.366, 5.114, 23.526], [4.19, 5.498, 18.583], [9.697, 8.779, 19.855], [1.638, 1.12, 17.186], [8.119, -0.463, 21.701], [6.366, 2.3, 23.474], [9.868, 2.297, 23.482], [2.866, 8.926, 21.99], [2.864, 7.553, 23.462], [1.116, 7.513, 21.509], [8.117, 6.259, 23.098], [1.116, -0.46, 21.704], [9.866, 3.669, 22.007], [8.126, 2.26, 21.52], [6.363, 7.554, 23.468], [1.512, 5.82, 18.441], [4.618, 7.514, 21.51], [8.498, 0.17, 18.203], [10.212, 4.756, 18.47], [2.832, 3.478, 19.891], [6.191, 3.388, 19.733], [3.66, 8.094, 16.188], [6.424, 6.03, 19.456], [8.121, 7.509, 21.512], [4.616, 4.786, 21.713], [1.929, 7.148, 15.862], [4.62, -0.46, 21.706], [6.367, 3.674, 22.004], [2.869, 2.299, 23.474], [9.924, 6.287, 19.785], [9.687, 3.528, 19.947], [10.196, 0.979, 19.6], [1.115, 6.261, 23.096], [7.679, 4.821, 14.374], [4.748, 7.31, 19.428], [9.866, -0.147, 23.52], [2.886, 8.17, 19.712], [8.119, 4.786, 21.712], [2.864, 3.672, 22.003], [4.619, 2.262, 21.517], [0.635, 9.182, 14.794], [0.977, 2.155, 14.656], [6.224, 9.082, 12.616], [3.913, 1.944, 14.533], [2.821, 4.576, 16.362], [1.484, 5.42, 15.703], [4.785, 4.774, 14.704], [8.541, 2.547, 14.971], [6.535, 0.884, 19.395], [4.961, 7.444, 14.937], [1.72, 5.186, 13.933], [1.112, 3.295, 18.032], [4.999, 8.071, 13.314], [5.014, 8.242, 17.666], [2.826, 4.316, 18.151], [5.768, 4.636, 18.57], [10.878, 8.825, 17.74], [8.356, 3.493, 13.464], [8.117, 0.768, 15.138]]}, "run_times": ["melt and quench of 2 cells with the learned potential PET-MAD, 64 runs (163 atoms): 2,420 to 5,878 s each on 4 vCPUs (AMD EPYC, Intel Xeon).", "r²SCAN relaxation, 127 runs (163 atoms): 106 to 1,000 s each on 16 vCPUs (AMD EPYC, Intel Xeon).", "HSE06 single point, 4 runs (163 atoms): 404 to 1,352 s each on 16 vCPUs (AMD EPYC, Intel Xeon)."]}